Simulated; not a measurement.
{"material": "AlN with Cr on 16.7% of the cation sites, stress-free", "series": ["AlN with 8 X on cation sites, in a cell of 48 formula units, stress-free: the element X changes", "AlN with n Cr on cation sites, in a cell of 48 formula units, stress-free: the number n changes"], "method": "Plane-wave PAW DFT in our DFT code, with static nuclei, in a neutral periodic cell of 48 formula units, Al40Cr8N48. Structures were searched with the learned potential PET-MAD, which also proposed the steps, and relaxed on r²SCAN+rVV10's forces at the k-point (¼, ¼, ¼). Values in r²SCAN, PBEsol and LDA are each relaxed again in that functional, on its own lattice, and HSE06's are single points on the r²SCAN+rVV10 structures. Energies, gaps and charges are taken on four k-points that include Γ, after a search for lower electronic states, which also tries spin in the main method, and in the others if the gap is narrow. A gap is between the last filled and the first empty level there, a defect's included. The smooth cutoff is centred at 570 eV, or 510 eV in HSE06. The cell's size and c/a are free, and it keeps its hexagonal or cubic shape. The cations are in one fixed quasi-random arrangement. The moments of Cr start high and parallel, and there is no Hubbard U. The search for lower states seldom changes that order, though opposed moments can lie lower, and by unlike amounts in different structures. Coordinations are Hoppe's effective ones, with their weighted bond lengths. The layered structure is the wurtzite's own cell, relaxed with each column's mean buckling held at zero, so it needn't be a minimum. Rock salt and zinc blende have a quasi-random arrangement of their own. Two cells' levels are lined up by the mean electrostatic potential at their N atoms. There is no vibrational, surface or interface energy.", "known_errors": ["The checks against measurements give mean differences, for r²SCAN+rVV10 unless another method is named. Our marks were set beforehand. A value's is in brackets, and changes between compositions or stresses have to be within 50% of their size, with 80% going the right way.", "The lattice constant a, against AlScN and GaScN films: 0.8% off on 13 values (mark 1%); the changes are 31% off; 9 of 9 go the right way. This met our marks.", "The ratio c/a, against AlScN, AlBN, GaScN and ZnMgO films: 0.9% off on 20 values (mark 1.5%); the changes are 33% off; 12 of 12 go the right way. This met our marks.", "The HSE06 gap, against AlScN, AlBN, AlYN and ZnMgO films: 12% off on 13 values (mark 10%); the changes are 39% off; 7 of 8 go the right way. This missed our marks.", "The dopant's share past which rock salt is lower than wurtzite, against where it first appears in films: 33% off on 4 values (mark 25%). This missed our marks. It's 49% against 35 to 40% in AlScN, 37% against 58% in ZnMgO, and 19% against 30% in AlCrN.", "Other dopants weren't checked, nor the effects of vacancies or strain.", "VASP's r²SCAN+rVV10 differs by 1% on 7 energies (of 339 meV per formula unit on average).", "In undoped crystals, on 33 energies (of 350 meV per formula unit on average), the differences from the RPA are 3% for r²SCAN+rVV10, 5% for r²SCAN, 9% for PBEsol, 6% for LDA and 4% for HSE06.", "A doped cell's stress-free phases are searched twice, the second time harder. So a lower form may remain.", "Another quasi-random arrangement of the dopants changed 36 energies between phases by 5% on average, and 27 meV per formula unit at most."], "doubts": ["Some of these results are doubtful; see the notes after them."], "energy_over_the_wurtzite_phase_meV_per_formula_unit": {"layered hexagonal (held flat)": {"r²SCAN+rVV10": 92.8, "r²SCAN": 103.7, "HSE06": 82.4, "methods_agree_on_the_sign": "yes"}, "rock salt": {"r²SCAN+rVV10": 29.1, "r²SCAN": 74.0, "HSE06": 4.7, "methods_agree_on_the_sign": "no"}, "zinc blende": {"r²SCAN+rVV10": 25.6, "r²SCAN": 26.6, "HSE06": 47.5, "methods_agree_on_the_sign": "no"}}, "lowest_of_these": {"r²SCAN+rVV10": "wurtzite", "r²SCAN": "wurtzite", "HSE06": "wurtzite"}, "changes": {"from": "AlN, stress-free", "the layered hexagonal (held flat) phase's energy over the wurtzite phase's, in meV per formula unit": {"r²SCAN+rVV10": -124.6, "r²SCAN": -123.7, "HSE06": -133.5, "methods_agree_on_the_sign": "yes"}, "the zinc blende phase's energy over the wurtzite phase's, in meV per formula unit": {"r²SCAN+rVV10": -22.3, "r²SCAN": -21.7, "HSE06": -4.8, "methods_agree_on_the_sign": "yes"}, "the wurtzite phase's gap, in eV": {"r²SCAN+rVV10": -4.59, "r²SCAN": -4.6, "HSE06": -4.14, "methods_agree_on_the_sign": "yes"}, "the wurtzite phase's last filled and first empty levels, in eV": {"HSE06": [2.19, -1.95]}}, "phases": {"wurtzite": {"search": "PET-MAD relaxed 51 starts, of which 51 kept this phase, and r²SCAN+rVV10 refined 2.", "r²SCAN+rVV10": {"a_A": 3.141, "c_A": 4.942, "c_over_a": 1.573, "mean_u": 0.3864, "least_and_most_buckling_of_a_column_A": [0.48, 0.59], "volume_per_cation_site_A3": 21.1, "by_element": {"Al": {"coordination": 4.0, "bond_A": 1.889, "bader_charge_e": 2.5}, "Cr": {"coordination": 4.0, "bond_A": 1.96, "bader_charge_e": 1.56}, "N": {"coordination": 4.0, "bond_A": 1.899, "bader_charge_e": -2.34}}, "moment_muB": 24.0}, "r²SCAN": {"a_A": 3.144, "c_A": 4.95}, "gap_eV": {"r²SCAN+rVV10": 0.3, "r²SCAN": 0.3, "HSE06": 1.49}}, "layered hexagonal (held flat)": {"r²SCAN+rVV10": {"a_A": 3.324, "c_A": 4.122, "c_over_a": 1.24, "mean_u": 0.5, "least_and_most_buckling_of_a_column_A": [0.0, 0.0], "volume_per_cation_site_A3": 19.72, "by_element": {"Al": {"coordination": 4.7, "bond_A": 1.95, "bader_charge_e": 2.53}, "Cr": {"coordination": 4.9, "bond_A": 2.011, "bader_charge_e": 1.59}, "N": {"coordination": 4.8, "bond_A": 1.959, "bader_charge_e": -2.37}}, "moment_muB": 24.0}, "r²SCAN": {"a_A": 3.328, "c_A": 4.128}, "gap_eV": {"r²SCAN+rVV10": 0.62, "r²SCAN": 0.64, "HSE06": 2.11}, "last_filled_and_first_empty_levels'_shifts_from_the_wurtzite_phase_eV": {"HSE06": [-0.42, 0.2]}}, "rock salt": {"search": "PET-MAD relaxed 51 starts, of which 51 kept this phase, and r²SCAN+rVV10 refined 2.", "r²SCAN+rVV10": {"a_A": 4.059, "volume_per_cation_site_A3": 16.72, "by_element": {"Al": {"coordination": 6.0, "bond_A": 2.024, "bader_charge_e": 2.54}, "Cr": {"coordination": 6.0, "bond_A": 2.057, "bader_charge_e": 1.63}, "N": {"coordination": 6.0, "bond_A": 2.029, "bader_charge_e": -2.39}}, "moment_muB": 24.0}, "r²SCAN": {"a_A": 4.064}, "gap_eV": {"r²SCAN+rVV10": 1.73, "r²SCAN": 1.77, "HSE06": 3.37}, "last_filled_and_first_empty_levels'_shifts_from_the_wurtzite_phase_eV": {"HSE06": [-1.04, 0.84]}}, "zinc blende": {"search": "PET-MAD relaxed 51 starts, of which 51 kept this phase, and r²SCAN+rVV10 refined 2.", "r²SCAN+rVV10": {"a_A": 4.387, "volume_per_cation_site_A3": 21.11, "by_element": {"Al": {"coordination": 4.0, "bond_A": 1.891, "bader_charge_e": 2.49}, "Cr": {"coordination": 4.0, "bond_A": 1.944, "bader_charge_e": 1.53}, "N": {"coordination": 4.0, "bond_A": 1.898, "bader_charge_e": -2.33}}, "moment_muB": 24.0}, "r²SCAN": {"a_A": 4.393}, "gap_eV": {"r²SCAN+rVV10": 0.16, "r²SCAN": 0.16, "HSE06": 0.98}, "last_filled_and_first_empty_levels'_shifts_from_the_wurtzite_phase_eV": {"HSE06": [0.45, -0.05]}}}, "r²SCAN+rVV10_structure_of_the_wurtzite_phase": {"cell_A": [[9.422, 0.0, 0.0], [0.0, 10.879, 0.0], [0.0, 0.0, 9.883]], "fractional_positions": {"Al": "0.0028 0.9993 0.0019; 0.1644 0.2484 0.0007; 0.0002 0.1643 0.2523; 0.1636 0.4122 0.2520; 0.9973 0.0012 0.5026; 0.1647 0.2483 0.5026; 0.9978 0.1657 0.7510; 0.1591 0.4118 0.7527; 0.0011 0.5004 0.0006; 0.1670 0.7505 0.0012; 0.0032 0.6677 0.2531; 0.1651 0.9159 0.2504; 0.9993 0.4999 0.5011; 0.1616 0.7538 0.5031; 0.0005 0.6660 0.7511; 0.1663 0.9178 0.7517; 0.3325 0.0010 0.0037; 0.4965 0.2510 0.0000; 0.3313 0.1680 0.2501; 0.4956 0.4107 0.2555; 0.5005 0.2462 0.5020; 0.3315 0.1651 0.7506; 0.3305 0.4983 0.0018; 0.5001 0.7525 0.9969; 0.5051 0.9232 0.2507; 0.5082 0.7552 0.5020; 0.5000 0.9194 0.7489; 0.8331 0.2497 0.0014; 0.6662 0.1660 0.2503; 0.6724 0.0019 0.5050; 0.8332 0.2502 0.4996; 0.6667 0.1693 0.7514; 0.8337 0.4166 0.7522; 0.6632 0.4989 0.9946; 0.8387 0.7481 0.0033; 0.8354 0.9175 0.2510; 0.6684 0.5010 0.5008; 0.8348 0.7503 0.4995; 0.6704 0.6687 0.7524; 0.8376 0.9144 0.7510", "Cr": "0.3328 0.9974 0.4915; 0.4934 0.4201 0.7407; 0.3441 0.6648 0.2499; 0.3305 0.5091 0.4945; 0.3354 0.6598 0.7443; 0.6711 0.0002 0.9904; 0.8295 0.4182 0.2433; 0.6635 0.6643 0.2427", "N": "0.0011 0.0007 0.1927; 0.1638 0.2476 0.1920; 0.9984 0.1663 0.4438; 0.1606 0.4119 0.4425; 0.9998 0.0010 0.6939; 0.1642 0.2476 0.6941; 0.9978 0.1659 0.9428; 0.1646 0.4148 0.9433; 0.0030 0.5026 0.1926; 0.1646 0.7522 0.1925; 0.0010 0.6653 0.4444; 0.1547 0.9162 0.4414; 0.9986 0.4988 0.6932; 0.1606 0.7542 0.6934; 0.0023 0.6643 0.9426; 0.1686 0.9175 0.9441; 0.3334 0.0011 0.1984; 0.4991 0.2476 0.1926; 0.3320 0.1720 0.4412; 0.5044 0.4121 0.4471; 0.3323 0.9992 0.6913; 0.4988 0.2424 0.6920; 0.3310 0.1663 0.9435; 0.4961 0.4175 0.9419; 0.3304 0.4880 0.1945; 0.5040 0.7625 0.1889; 0.3352 0.6809 0.4471; 0.5144 0.9187 0.4420; 0.3213 0.4955 0.6905; 0.5108 0.7556 0.6924; 0.3338 0.6655 0.9495; 0.4930 0.9178 0.9404; 0.6709 0.0021 0.1903; 0.8342 0.2447 0.1930; 0.6682 0.1661 0.4430; 0.8330 0.4167 0.4407; 0.6709 0.0015 0.6997; 0.8331 0.2515 0.6925; 0.6634 0.1759 0.9422; 0.8332 0.4171 0.9465; 0.6593 0.4941 0.1907; 0.8412 0.7528 0.1940; 0.6681 0.6661 0.4422; 0.8340 0.9171 0.4440; 0.6752 0.5044 0.6927; 0.8356 0.7497 0.6920; 0.6686 0.6671 0.9470; 0.8453 0.9094 0.9418"}}, "notes_on_the_results": {"doubts": ["In the layered phase our DFT code warned of lower_energy_magnetic_state.", "The cell's net moment differs between the layered phase and the wurtzite phase, at 20 against 24 μB in LDA, so the energy between them includes a change of spins.", "In the rock salt phase our DFT code warned of lower_energy_magnetic_state.", "The cell's net moment differs between the rock salt phase and the wurtzite phase, at 21 against 24 μB in LDA, so the energy between them includes a change of spins.", "The cell's net moment differs between the zinc blende phase and the wurtzite phase, at 22 against 24 μB in PBEsol and 21 against 24 μB in LDA, so the energy between them includes a change of spins."]}, "run_times": ["one phase's search with PET-MAD, and its r²SCAN+rVV10 relaxations in our DFT code, 4 runs (96 atoms): 189 to 1,503 s each on 4 vCPUs (AMD EPYC).", "one phase's search with PET-MAD, and its r²SCAN+rVV10 relaxations in our DFT code, 2 runs (96 atoms): 661 to 1,165 s each on 8 vCPUs (AMD EPYC).", "one route's r²SCAN+rVV10 relaxations and elastic bands in our DFT code, with starts and steps from PET-MAD (96 atoms): 5,100 s on 4 vCPUs (AMD EPYC).", "r²SCAN+rVV10 single points in our DFT code, with a search for lower electronic states and Bader charges (96 atoms): 474 s on 16 vCPUs (AMD EPYC).", "the phases, bands and saddle relaxed again in r²SCAN, in our DFT code, with steps from PET-MAD (96 atoms): 885 s on 8 vCPUs (AMD EPYC).", "r²SCAN single points in our DFT code, with a search for lower electronic states (96 atoms): 435 s on 16 vCPUs (AMD EPYC).", "the phases, bands and saddle relaxed again in PBEsol, in our DFT code, with steps from PET-MAD (96 atoms): 1,402 s on 8 vCPUs (AMD EPYC).", "PBEsol single points in our DFT code, with a search for lower electronic states (96 atoms): 269 s on 16 vCPUs (AMD EPYC).", "the phases, bands and saddle relaxed again in LDA, in our DFT code, with steps from PET-MAD (96 atoms): 3,024 s on 8 vCPUs (AMD EPYC).", "LDA single points in our DFT code, with a search for lower electronic states (96 atoms): 286 s on 16 vCPUs (AMD EPYC).", "HSE06 single points in our DFT code, with a search for lower electronic states (96 atoms): 140 s on one H200."]}